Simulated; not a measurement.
{"formula": "Ca3Ga3SbSi2O14", "space_group": "P321", "property": "lattice thermal conductivity", "of": {"temperature_K": 300}, "method": {"name": "the phonons' Boltzmann equation with three-phonon, four-phonon and isotope scattering, and wave-like tunnelling between branches, on forces from r²SCAN", "program": "The DFT code, phono3py 4.13 and FourPhonon 1.3, with our own scripts for the force constants", "known_error": "In our tests near 300 K, some in PBEsol, crystals that were too anharmonic for this method or had imaginary modes came out at 0.3 to 4 times the measured value."}, "notes": ["The crystal is taken as perfectly ordered, and any mixing of its elements on one kind of site, as in a solid solution, would usually lower the conductivity, and greatly if their masses differ widely.", "An element's sites are numbered in the order in which the structure lists them.", "Wavevectors q are in the reciprocal axes of the conventional cell.", "The values leave out spin–orbit coupling.", "The remaining notes are on the crystal's structure and ground state.", "The gap in r²SCAN is typically 20 to 30% too narrow, by our tests."], "caution": "Some of these results are doubtful; see the notes after them.", "structure": {"cell": {"a": 8.099, "c": 4.994}, "sites": [["Ca", "3e", 0.4265, 0, 0], ["Ga", "3f", 0.7467, 0, 0.5], ["Sb", "1a", 0, 0, 0], ["Si", "2d", "1/3", "2/3", 0.4512], ["O", "2d", "1/3", "2/3", 0.7712], ["O", "6g", 0.0857, 0.2256, 0.7661], ["O", "6g", 0.156, 0.68, 0.3128]], "relaxed_in": "r²SCAN", "starting_structure": "a calculated one from the Materials Cloud three-dimensional crystals database, as copied in the data set Massive Atomic Diversity"}, "values": {"conductivity_W_per_m_K": null}, "ground_state": {"method": "r²SCAN", "program": "dft", "energy_above_hull_meV_per_atom": 0, "magnetic_order": "none"}, "notes_on_the_results": {"notes": ["The conductivity isn't settled, since the calculation gives its phonons a mean width of 12.4% of their frequencies, which is too wide for the method, whose limit is 8%. That width may be the method's error, since the crystal has stiff bonds, with phonons up to 1036 cm⁻¹, and where such bonds swing, as in a molecular ion, this method can overstate four-phonon scattering. Without four-phonon scattering, whose calculated rates are unsure once they are so high, the mean width would be 6.9%. The fitted force constants give no imaginary phonon.", "The solution itself came to 1.11 W/(m K), as a mean over directions. That and the figures below may be far off, and count as no values. In our tests, crystals that were too anharmonic mostly came out at 0.4 to 0.9 times their measured conductivities, but CuI at 4 times. The force constants were fitted to the forces in 62 randomly displaced supercells, with Born charges found by perturbation theory with r²SCAN.", "By direction, the solution came to 1.02 W/(m K) in the plane of a and b, and 1.27 along c.", "The heat capacity is 2.40 MJ/(m³ K). In displacements as large as classical thermal motion's, the cubic forces are 14% of the harmonic ones. The strongest bonds set that figure, which says little of a loosely held atom. Over all the modes, most of which carry little heat, the phonons' widths are on average 12.4% of their frequencies, and would be 6.9% without four-phonon scattering. Four-phonon collisions make 23% of the scattering of those that carry the heat.", "Half of the heat is carried by phonons below 205 cm⁻¹, and nine tenths below 578, in a spectrum that reaches 1036 and whose widest gap runs from 783 to 877. Half is carried by free paths of over 0.66 nm, in modes that hold 9.3% of the heat capacity. Half is carried by phonons that are faster than 1.5 km/s, and half by those that live longer than 0.50 ps. These medians follow whichever modes still carry the heat, so more scattering can raise them.", "By frequency, in steps of 100 cm⁻¹ from zero, the shares of the heat are 30, 19, 21, 12, 2, 9 and 3%, with 4% above 700. By branch, counted from the lowest at each wavevector, the first 6 carry 2, 10, 5, 9, 3 and 2%, and the other 63 together 69%.", "These are the 8 modes with the largest shares of the heat on this mesh of 225 wavevectors, each with its number of equivalent wavevectors, its frequency, speed and lifetime, and their joint share: branch 4 at q = (1/5, 0, 0), ×6, 58 cm⁻¹, 5.4 km/s, 1.1 ps, 7.5%; branch 2 at q = (1/5, 0, 0), ×6, 28 cm⁻¹, 2.8 km/s, 1.8 ps, 3.2%; branch 2 at q = (1/5, 0, 2/9), ×6, 57 cm⁻¹, 3.0 km/s, 1.3 ps, 1.7%; branch 2 at q = (1/5, 0, 1/9), ×6, 40 cm⁻¹, 2.9 km/s, 0.89 ps, 1.4%; branch 3 at q = (0, 1/5, 1/9), ×6, 48 cm⁻¹, 3.5 km/s, 0.46 ps, 1.0%; branch 1 at q = (0, 1/5, 1/9), ×6, 35 cm⁻¹, 2.5 km/s, 0.63 ps, 0.7%; branch 30 at q = (0, 1/5, 4/9), ×6, 266 cm⁻¹, 2.9 km/s, 0.75 ps, 0.7%; branch 9 at q = (0, 1/5, 2/9), ×6, 119 cm⁻¹, 2.8 km/s, 0.62 ps, 0.7%. The modes nearest Γ also stand for the longer waves that the mesh misses, so their shares, and those of the lowest frequencies, depend on the mesh. The four-phonon rates are sampled at random, so the lifetime and share of a mode that is scattered mostly that way can be far off.", "It would be 16% higher without four-phonon scattering, 1% higher with one isotope of each element, and the same by relaxation times. Tunnelling between modes gives 70% of it, or 0.78 W/(m K), which is left out of the shares of the heat above. Our own correction for the longest sound waves, which phono3py's mesh samples poorly, gives 2% of the conductivity. In grains of 100 nm, whose walls scatter every phonon, it is 1.10 W/(m K), or 99% as much. Of the heat in those grains, tunnelling aside, half is carried below 207 cm⁻¹ and nine tenths below 580, and the lowest three branches carry 17%. With the bulk crystal's tunnelling, the conductivity within such a grain is 1.02 W/(m K) along a, 1.02 along b and 1.26 along c. Tunnelling isn't calculated again for the mean values without four-phonon scattering, with one isotope of each element and in grains, but is held at 0.78 W/(m K).", "By the fitted force constants, the lowest optical mode at Γ is 36 cm⁻¹, moving the atoms mostly perpendicular to c, with 77% of its kinetic energy on O (74% on O3) and 19% on Ca; and the lowest mode of the waves that double the cell, at M, is 38 cm⁻¹, with 45% of its kinetic energy on Ca, 24% on O (12% on O2), 18% on Ga and 12% on Sb. Under 40 cm⁻¹ the fit can be off by tens of cm⁻¹, and can hide a weak instability.", "At 300 K its phonons are strongly damped. Heat then also shifts their frequencies, which is left out, and can change the value by a third or more. The widths and the four-phonon share may be too high, and the conductivity too low, since the crystal has stiff bonds, with phonons up to 1036 cm⁻¹, and where such bonds swing, as in a molecular ion, this method can overstate four-phonon scattering.", "A separate calculation of its harmonic spectrum, by frozen waves, found no imaginary mode at its own wavevectors."]}, "run_times": {"this_property": ["Drawing of randomly displaced supercells: 3 s on 4 vCPUs (AMD EPYC).", "r²SCAN single point, 56 runs: from 9 s (115 atoms, 2 k-points) to 26 s (115 atoms, 2×2×2 k-mesh) on 16 vCPUs, summing to 14 min.", "r²SCAN single point, 10 runs: from 17 s to 26 s (both of those: 69 atoms, 4 k-points) on 4 vCPUs (AMD EPYC), summing to 3.7 min.", "r²SCAN DFPT permittivity and Born charges with their ground state (23 atoms, 36 k-points, further k-points of its own for the field's response): 16 s on 16 vCPUs (AMD EPYC).", "phono3py and FourPhonon, phonon Boltzmann transport with three-phonon scattering and randomly sampled four-phonon processes, after a fit of force constants to given forces (23 atoms, 225 three-phonon q-points): 3.2 min on 16 vCPUs (AMD EPYC).", "Together these used 4.8 vCPU-hours."]}}